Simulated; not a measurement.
{"formula": "SrHfN2", "space_group": "I-42d", "property": "effective masses", "method": {"name": "r²SCAN without spin–orbit coupling or phonons, as the bare bands' conductivity masses, averaged over each edge's carriers at 300 K", "program": "The DFT code and BoltzTraP2 26.3.1", "known_error": "In our tests against HSE06 with spin–orbit coupling, r²SCAN's mean masses were 8% off for the electrons of 12 semiconductors and 13% off for the holes of nine, which were mostly too light."}, "notes": ["A carrier's mass is the harmonic mean over directions.", "The distance to the next band is the least at one k-point, among the states within 0.1 eV of the edge.", "Coordinates of k are in the reciprocal axes of the conventional cell.", "The remaining notes are on the crystal's structure and ground state.", "The gap in r²SCAN is typically 20 to 30% too narrow, by our tests."], "caution": "The crystal's structure or ground state is in some doubt; see the notes after the results.", "values": {"electron_mass_mₑ": 0.43, "electron_masses_by_direction_mₑ": {"in the ab plane": 0.46, "along c": 0.38}, "electron_density_of_states_mass_mₑ": 0.43, "effective_density_of_conduction_states_at_300_K_per_cm3": 7e+18, "conduction_bottom_at": "Γ", "distance_to_the_next_conduction_band_eV": 0.82, "hole_mass_mₑ": 1.5, "hole_masses_by_direction_mₑ": {"in the ab plane": 1.1, "along c": 5.6}, "hole_density_of_states_mass_mₑ": 4.8, "effective_density_of_valence_states_at_300_K_per_cm3": 2.6e+20, "valence_top_at": "near k = (0.14, 0, 1)", "distance_to_the_next_valence_band_eV": 0.0}, "structure": {"cell": {"a": 5.765, "c": 8.469}, "sites": [["Sr", "4a", 0, 0, 0], ["Hf", "4b", 0, 0, 0.5], ["N", "8d", 0.3242, 0.25, 0.125]], "relaxed_in": "r²SCAN", "starting_structure": "a calculated one from the Alexandria database"}, "ground_state": {"method": "r²SCAN", "program": "dft", "energy_above_hull_meV_per_atom": 75, "magnetic_order": "none"}, "notes_on_the_results": {"notes": ["The remaining notes are on the crystal's structure and ground state.", "The crystal lies 75 meV per atom above another structure of this formula, one from the Materials Project in space group P4/nmm.", "Another structure of this formula, one from the Materials Project in space group R-3m, lies 57 meV per atom below the crystal."]}, "run_times": {"this_property": ["r²SCAN single point with band energies, 4 runs (8 atoms, 75 k-points): from 5 s (bands at 1 k-point) to 35 s (bands at 200 k-points) on 4 vCPUs (AMD EPYC), summing to 69 s.", "r²SCAN single point with band energies, 3 runs (8 atoms, 75 k-points): from 13 s to 18 s (both of those: bands at 320 k-points) on 16 vCPUs, summing to 45 s.", "BoltzTraP2, band interpolation and Boltzmann transport (8 atoms, 4 bands, 622 irreducible k-points): 18 s on 4 vCPUs (AMD EPYC).", "Together these used 18 vCPU-minutes."]}}